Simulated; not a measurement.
{"series": "Ions by the loss of H from CHFClₙ, in the gas", "what_changes": "the number of Cl ligands, n", "about": "These values are gathered from the members' own records, and the series may have further members that aren't given here. A pair of members is compared in the methods that have both. The methods disagree on it if two put it in opposite orders, each by more than any stated margin, and it's otherwise too close to tell if one is within that margin. Signs are counted likewise. A percentage is null where the mean size is within the margin. Agreement between methods doesn't show that they're right.", "quantities": [{"quantity": "the threshold at 0 K of dissociative attachment, with the electron on what is lost, in eV", "methods_and_checks": ["A threshold is the least energy that an electron has to bring for the parts at rest, with no barrier or resonance calculated, and a negative one means that the step gives out energy. Single points in PySCF, in a triple-zeta basis with diffuse functions (quadruple zeta for CCSD(T)), on ωB97X-D3(BJ) structures, with a shared spin–orbit shift and, unless the value is vertical, zero-point energy. A member may never have been made. Each ion has the lowest form that any start reached. Other isomers weren't searched for, and may lie lower. Thresholds of attachment aren't checked against measurements."], "members": [{"member": "e⁻ + CHFCl → CFCl + H⁻", "ωB97M-V": 2.39, "PBE0-D3(BJ)": 2.8, "r²SCAN-D4": 2.72, "B2GP-PLYP-D3(BJ)": 2.77, "CCSD(T)": 2.45}, {"member": "e⁻ + CHFCl2 → CFCl2 + H⁻", "ωB97M-V": 3.37, "PBE0-D3(BJ)": 3.34, "r²SCAN-D4": 3.19, "B2GP-PLYP-D3(BJ)": 3.52, "CCSD(T)": 3.43}], "agreement": {"margin": 0.05, "all methods": {"on_each_member's_sign": {"agree": 2, "disagree": 0}, "on_each_pair's_order": {"agree": 1, "disagree": 0}}, "PBE0-D3(BJ) against ωB97M-V": {"on_each_member's_sign": {"agree": 2, "disagree": 0}, "on_each_pair's_order": {"agree": 1, "disagree": 0}, "mean_difference": 0.19, "mean_absolute_difference_as_percent_of_the_mean_size": 7.6, "mean_absolute_difference_in_changes_between_members_as_percent_of_their_mean_size": 44.9}, "r²SCAN-D4 against ωB97M-V": {"on_each_member's_sign": {"agree": 2, "disagree": 0}, "on_each_pair's_order": {"agree": 1, "disagree": 0}, "mean_difference": 0.075, "mean_absolute_difference_as_percent_of_the_mean_size": 8.9, "mean_absolute_difference_in_changes_between_members_as_percent_of_their_mean_size": 52.0}, "B2GP-PLYP-D3(BJ) against ωB97M-V": {"on_each_member's_sign": {"agree": 2, "disagree": 0}, "on_each_pair's_order": {"agree": 1, "disagree": 0}, "mean_difference": 0.265, "mean_absolute_difference_as_percent_of_the_mean_size": 9.2, "mean_absolute_difference_in_changes_between_members_as_percent_of_their_mean_size": 23.5}, "CCSD(T) against ωB97M-V": {"on_each_member's_sign": {"agree": 2, "disagree": 0}, "on_each_pair's_order": {"agree": 1, "disagree": 0}, "mean_difference": 0.06, "mean_absolute_difference_as_percent_of_the_mean_size": 2.1, "mean_absolute_difference_in_changes_between_members_as_percent_of_their_mean_size": 0.0}}}, {"quantity": "the threshold at 0 K of dissociative ionisation, in eV", "methods_and_checks": ["A threshold is the least energy that an electron has to bring for the parts at rest, with no barrier or resonance calculated, and a negative one means that the step gives out energy. Single points in PySCF, in a triple-zeta basis with diffuse functions (quadruple zeta for CCSD(T)), on ωB97X-D3(BJ) structures, with a shared spin–orbit shift and, unless the value is vertical, zero-point energy. A member may never have been made. Each ion has the lowest form that any start reached. Other isomers weren't searched for, and may lie lower. The check that follows covers only the members that are marked as within it. On 16 measured thresholds of dissociative ionisation (of halomethanes, three hydrides and three carbonyls), ωB97M-V is off by a mean of 0.25 eV (2.1%), which passes the limit of 3% that was set beforehand, as do its trends."], "members": [{"member": "e⁻ + CHFCl → CFCl⁺ + H + 2 e⁻", "ωB97M-V": 13.28, "PBE0-D3(BJ)": 13.28, "r²SCAN-D4": 13.23, "B2GP-PLYP-D3(BJ)": 13.26, "CCSD(T)": 13.33}, {"member": "e⁻ + CHFCl2 → CFCl2⁺ + H + 2 e⁻", "note": "It's within the check.", "ωB97M-V": 12.22, "PBE0-D3(BJ)": 12.16, "r²SCAN-D4": 12.09, "B2GP-PLYP-D3(BJ)": 12.21, "CCSD(T)": 12.35}], "agreement": {"margin": 0.05, "all methods": {"on_each_member's_sign": {"agree": 2, "disagree": 0}, "on_each_pair's_order": {"agree": 1, "disagree": 0}}, "PBE0-D3(BJ) against ωB97M-V": {"on_each_member's_sign": {"agree": 2, "disagree": 0}, "on_each_pair's_order": {"agree": 1, "disagree": 0}, "mean_difference": -0.03, "mean_absolute_difference_as_percent_of_the_mean_size": 0.2, "mean_absolute_difference_in_changes_between_members_as_percent_of_their_mean_size": 5.7}, "r²SCAN-D4 against ωB97M-V": {"on_each_member's_sign": {"agree": 2, "disagree": 0}, "on_each_pair's_order": {"agree": 1, "disagree": 0}, "mean_difference": -0.09, "mean_absolute_difference_as_percent_of_the_mean_size": 0.7, "mean_absolute_difference_in_changes_between_members_as_percent_of_their_mean_size": 7.5}, "B2GP-PLYP-D3(BJ) against ωB97M-V": {"on_each_member's_sign": {"agree": 2, "disagree": 0}, "on_each_pair's_order": {"agree": 1, "disagree": 0}, "mean_difference": -0.015, "mean_absolute_difference_as_percent_of_the_mean_size": 0.1, "mean_absolute_difference_in_changes_between_members_as_percent_of_their_mean_size": 0.9}, "CCSD(T) against ωB97M-V": {"on_each_member's_sign": {"agree": 2, "disagree": 0}, "on_each_pair's_order": {"agree": 1, "disagree": 0}, "mean_difference": 0.09, "mean_absolute_difference_as_percent_of_the_mean_size": 0.7, "mean_absolute_difference_in_changes_between_members_as_percent_of_their_mean_size": 7.5}}}, {"quantity": "the threshold at 0 K of dissociative attachment, with the electron on what remains, in eV", "methods_and_checks": ["A threshold is the least energy that an electron has to bring for the parts at rest, with no barrier or resonance calculated, and a negative one means that the step gives out energy. Single points in PySCF, in a triple-zeta basis with diffuse functions (quadruple zeta for CCSD(T)), on ωB97X-D3(BJ) structures, with a shared spin–orbit shift and, unless the value is vertical, zero-point energy. A member may never have been made. Each ion has the lowest form that any start reached. Other isomers weren't searched for, and may lie lower. Thresholds of attachment aren't checked against measurements."], "members": [{"member": "e⁻ + CHFCl → CFCl⁻ + H", "ωB97M-V": 2.17, "PBE0-D3(BJ)": 2.23, "r²SCAN-D4": 2.15, "B2GP-PLYP-D3(BJ)": 2.18, "CCSD(T)": 2.17}, {"member": "e⁻ + CHFCl2 → CFCl2⁻ + H", "ωB97M-V": 2.06, "PBE0-D3(BJ)": 2.09, "r²SCAN-D4": 1.94, "B2GP-PLYP-D3(BJ)": 2.07, "CCSD(T)": 2.06}], "agreement": {"margin": 0.05, "all methods": {"on_each_member's_sign": {"agree": 2, "disagree": 0}, "on_each_pair's_order": {"agree": 1, "disagree": 0}}, "PBE0-D3(BJ) against ωB97M-V": {"on_each_member's_sign": {"agree": 2, "disagree": 0}, "on_each_pair's_order": {"agree": 1, "disagree": 0}, "mean_difference": 0.045, "mean_absolute_difference_as_percent_of_the_mean_size": 2.1, "mean_absolute_difference_in_changes_between_members_as_percent_of_their_mean_size": 27.3}, "r²SCAN-D4 against ωB97M-V": {"on_each_member's_sign": {"agree": 2, "disagree": 0}, "on_each_pair's_order": {"agree": 1, "disagree": 0}, "mean_difference": -0.07, "mean_absolute_difference_as_percent_of_the_mean_size": 3.3, "mean_absolute_difference_in_changes_between_members_as_percent_of_their_mean_size": 90.9}, "B2GP-PLYP-D3(BJ) against ωB97M-V": {"on_each_member's_sign": {"agree": 2, "disagree": 0}, "on_each_pair's_order": {"agree": 1, "disagree": 0}, "mean_difference": 0.01, "mean_absolute_difference_as_percent_of_the_mean_size": 0.5, "mean_absolute_difference_in_changes_between_members_as_percent_of_their_mean_size": 0.0}, "CCSD(T) against ωB97M-V": {"on_each_member's_sign": {"agree": 2, "disagree": 0}, "on_each_pair's_order": {"agree": 1, "disagree": 0}, "mean_difference": 0.0, "mean_absolute_difference_as_percent_of_the_mean_size": 0.0, "mean_absolute_difference_in_changes_between_members_as_percent_of_their_mean_size": 0.0}}}]}